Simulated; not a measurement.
{"formula": "C14H12O2Se", "space_group": "C2/c", "property": "refractive index and optical absorption", "method": {"name": "r²SCAN+rVV10 by independent particles, moved to HSE06's gap, without excitons, local fields, phonons or spin–orbit coupling", "program": "dft", "known_error": "In our tests on three crystals of molecules or rare-gas atoms the refractive index was 6 to 9% too high, partly because their relaxed cells are denser than the measured ones."}, "notes": ["Local fields, which are strong in a molecule or a molecular ion, would lower the index most along its bonds, and can halve the birefringence, though they hardly changed a carbonate's.", "The onsets rest on HSE06's gap, which is too narrow in such crystals, and leave out excitons, which lower a real edge and so take back much of that error, or reverse it. In our two tests, that gap lay 0.3 and 0.4 eV above the measured edge of absorption.", "Coordinates of k are in the reciprocal axes of the conventional cell.", "The remaining notes are on the crystal's structure and ground state.", "In a crystal of molecules, the gap in r²SCAN+rVV10 was typically 35 to 45% narrower than by G₀W₀ in our tests."], "structure": {"cell": {"a": 10.835, "b": 11.367, "c": 9.137, "beta": 93.56}, "sites": [["C", "8f", 0.0144, 0.2078, 0.0287], ["C", "8f", 0.1023, 0.165, 0.5504], ["C", "8f", 0.1262, 0.2083, 0.691], ["C", "8f", 0.1867, 0.0876, 0.494], ["C", "8f", 0.1853, 0.3986, 0.2806], ["C", "8f", 0.2072, 0.444, 0.4215], ["C", "8f", 0.2308, 0.1785, 0.7777], ["H", "8f", 0.0043, 0.2333, 0.3591], ["H", "8f", 0.0832, 0.1361, 0.0367], ["H", "8f", 0.1027, 0.4227, 0.214], ["H", "8f", 0.1415, 0.5045, 0.4655], ["H", "8f", 0.1703, 0.053, 0.3837], ["H", "8f", 0.2472, 0.2137, 0.8871], ["O", "8f", 0.0587, 0.3063, 0.9556], ["Se", "4e", 0, 0.6839, 0.25]], "relaxed_in": "r²SCAN+rVV10", "starting_structure": "a measured one from the Crystallography Open Database"}, "values": {"refractive_index_at_long_wavelengths": 1.82, "electronic_permittivity": 3.33, "refractive_index_at_589_nm": 1.87, "refractive_index_at_589_nm_by_polarisation": {"along b": 1.74, "at 29° from a": 1.86, "at 33° from c": 2.0}, "birefringence_at_long_wavelengths": 0.238, "birefringence_at_589_nm": 0.263, "abbe_number": 26, "onset_of_direct_absorption_at_1_per_μm_eV": 5.01, "onset_above_band_gap_eV": 0.04, "onset_of_direct_absorption_at_10_per_μm_eV": 5.15, "direct_absorption_at_589_nm_per_μm": 0, "efficiency_of_an_ideal_solar_cell_0.5_μm_thick_by_direct_absorption_percent": 0.0}, "ground_state": {"method": "r²SCAN+rVV10", "program": "dft", "energy_above_hull_meV_per_atom": 254, "magnetic_order": "none"}, "notes_on_the_results": {"notes": ["Every transition is moved up by 0.94 eV, which makes the least direct gap 5.01 eV, as in HSE06. The band gap in HSE06 is 4.97 eV, and without phonons nothing is absorbed between the two.", "The transition across r²SCAN+rVV10's least direct gap, at the zone-boundary point k = (0.5, 0.5, 0), is forbidden or nearly so: its Kane energy 2|p|²/m is under 0.01 eV. The first transition at that point whose mean Kane energy is 1 eV or more lies 0.57 eV higher.", "Some polarisation reaches 1 per μm at 5.01 eV, and at 5.09 eV all of them do, a spread of 0.09 eV. The first polarisation lies nearly perpendicular to the ab plane and the last at 13° from a, 85° apart.", "Up to 12 eV, the mean ε₂, smoothed by 0.1 eV, has peaks of 6.9 at 6.0 eV, 2.1 at 7.3 eV and 2.3 at 9.8 eV."]}, "run_times": {"this_property": ["HSE06 single point with band energies (58 atoms, 12 k-points, bands at 3 k-points): 17 s on 16 vCPUs (AMD EPYC).", "r²SCAN+rVV10 single point with independent-particle optics (58 atoms, 32 k-points, 16-point k-mesh for the optics, 234 bands, k·p interpolation between the k-points): 26 s on 16 vCPUs (AMD EPYC).", "r²SCAN+rVV10 single point with independent-particle optics (58 atoms, 32 k-points, 1 k-point for the optics, 87 empty bands): 23 s on 16 vCPUs (AMD EPYC).", "Together these used 18 vCPU-minutes."]}}